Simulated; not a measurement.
{"formula": "RbKHgSe", "space_group": "F-43m", "property": "relaxed structure and formation energy", "method": {"name": "r²SCAN+rVV10", "program": "our DFT code"}, "notes": ["A learned potential took the relaxation's first steps, and DFT finished it. No distortion of lower symmetry was looked for, except any that an order of spins or orbitals brings, so the crystal may be unstable against one.", "The values with spin–orbit coupling rest on a further run, with no atom moved. All the others leave it out. In our tests on six compounds, our DFT code and VASP differed by 0.01 eV per atom on average in the coupling's effect on the formation energy.", "The hull is built from a list of measured and predicted phases of these elements, in the same method. Most of those were relaxed by a learned potential and then loosely by DFT, which in a few left the potential's cell as it was.", "Our list of phases has no other structure of this formula, so none was compared.", "The gap in r²SCAN+rVV10 is typically 20 to 30% too narrow, by our tests.", "With spin–orbit coupling a gap in r²SCAN+rVV10 is usually too narrow, so it needn't be nearer the real one than the gap without."], "structure": {"cell": {"a": 8.015}, "sites": [["Rb", "4a", 0, 0, 0], ["K", "4b", 0.5, 0.5, 0.5], ["Hg", "4c", 0.25, 0.25, 0.25], ["Se", "4d", 0.75, 0.75, 0.75]], "relaxed_in": "r²SCAN+rVV10", "before_relaxation": {"source": "a calculated one from the Alexandria database", "space_group": "F-43m", "cell": {"a": 8.212}, "sites": [["Rb", "4a", 0, 0, 0], ["K", "4b", 0.5, 0.5, 0.5], ["Hg", "4c", 0.25, 0.25, 0.25], ["Se", "4d", 0.75, 0.75, 0.75]]}}, "values": {"formation_energy_eV_per_atom": -0.915, "energy_above_hull_meV_per_atom": 63, "cohesive_energy_eV_per_atom": 2.21, "band_gap_eV": 2.34, "gap_is_direct": true, "least_direct_gap_eV": 2.34, "density_g_per_cm3": 5.21, "volume_Å3_per_atom": 32.18, "magnetic_order": "none", "formation_energy_with_spin_orbit_eV_per_atom": -0.9, "band_gap_with_spin_orbit_eV": 2.04, "least_direct_gap_with_spin_orbit_eV": 2.04, "dimensions_of_bonding": 3, "is_polar": false, "nearest_neighbours_Å": {"K–Hg": 3.47, "Rb–Se": 3.47}, "neighbours": {"Rb": "4 Se at 3.47 Å, 4 Hg at 3.47 Å and 6 K at 4.01 Å [RbSe₄ tetrahedron]", "K": "4 Hg at 3.47 Å, 4 Se at 3.47 Å and 6 Rb at 4.01 Å [KSe₄ tetrahedron]", "Hg": "4 K at 3.47 Å and 4 Rb at 3.47 Å", "Se": "4 Rb at 3.47 Å and 4 K at 3.47 Å [SeRb₄K₄ cube]"}, "lowest_mixture_of_other_formulas": [{"formula": "RbKSe", "space_group": "Pnma", "share_of_atoms": 0.62, "formation_energy_eV_per_atom": -1.301, "structure_is_by_analogy": true}, {"formula": "RbHg11", "space_group": "Pm-3m", "share_of_atoms": 0.261, "formation_energy_eV_per_atom": -0.114, "structure_is_from": "the Materials Project"}, {"formula": "K6HgSe4", "space_group": "P6_3mc", "share_of_atoms": 0.08, "formation_energy_eV_per_atom": -1.192, "structure_is_from": "the Materials Project"}, {"formula": "Rb6HgSe4", "space_group": "P6_3mc", "share_of_atoms": 0.04, "formation_energy_eV_per_atom": -1.179, "structure_is_from": "the Materials Project"}], "energy_above_that_mixture_meV_per_atom": 63}, "notes_on_the_results": {"notes": ["The formation energy is relative to bcc Rb, bcc K, solid Hg and trigonal Se.", "No moments survive from a start with parallel spins.", "The band gap is direct, at L."], "on_the_method": {"known_error": "On compounds with a large volume per atom in our tests, it missed measured formation enthalpies by 0.06 eV per atom and volumes by 1.7% on average. Its competing phases and elements may have used any of our builds. Put on one zero, their energies agreed within 0.13 meV per atom in nine of ten, but about one magnetic run in fifty ended in another state."}}, "run_times": {"relaxation_and_ground_state": ["The learned potential PET-MAD, first guess at the structure, which DFT may not use (4 atoms): 15 s on 4 vCPUs (Intel Xeon).", "Our DFT code, r²SCAN+rVV10 single point, 3 runs (4 atoms): from 5 s (4×4×4 k-mesh) to 8 s (7×7×7 k-mesh) on 4 vCPUs (Intel Xeon), summing to 20 s.", "Our DFT code, r²SCAN+rVV10 relaxation (4 atoms, 4×4×4 k-mesh, 4 steps): 6 s on 4 vCPUs (AMD EPYC).", "Our DFT code, r²SCAN+rVV10 single point with band energies, 3 runs (4 atoms, 4×4×4 k-mesh): from 8 s (bands at 14 k-points) to 14 s (bands at 32 k-points) on 4 vCPUs (Intel Xeon), summing to 35 s.", "Our DFT code, r²SCAN+rVV10+SOC single point with band energies (4 atoms, 4×4×4 k-mesh, bands at 9 k-points): 9 s on 4 vCPUs (Intel Xeon).", "Our DFT code, r²SCAN+rVV10+SOC single point with band energies (4 atoms, 4×4×4 k-mesh, with a search for the band edges over many further k-points): 6 s on 16 vCPUs (Intel Xeon).", "Together these used 7.3 vCPU-minutes."]}}